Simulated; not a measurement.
{"formula": "Li4ZnMnO6", "space_group": "C2", "property": "effective masses", "method": {"name": "r²SCAN+U without spin–orbit coupling or phonons, as the bare bands' conductivity masses, averaged over each edge's carriers at 300 K", "program": "The DFT code and BoltzTraP2 26.3.1"}, "notes": ["A carrier's mass is the harmonic mean over directions.", "The distance to the next band is the least at one k-point, among the states within 0.1 eV of the edge.", "The moments are held in their order, which a real crystal may have lost at 300 K. Another order, even of nearly the same energy, can halve or double a heavy mass.", "These masses can depend strongly on the U, and with the same U two codes differed by a quarter in one of our tests. Real carriers in such a crystal may hop as small polarons, which are left out.", "The remaining notes are on the crystal's structure and ground state.", "In our tests on oxides, the gap in r²SCAN with a U missed measured ones by 0.5 eV on average, and was about as often too wide as too narrow.", "r²SCAN+U can choose the wrong magnetic order, or give one to a crystal that really has none."], "caution": "Some of these results are doubtful; see the notes after them.", "structure": {"cell": {"a": 5.002, "b": 8.63, "c": 5.036, "beta": 109.91}, "sites": [["Li", "2a", 0, 0, 0], ["Li", "2a", 0, 0.3241, 0], ["Li", "2a", 0, 0.671, 0], ["Li", "2b", 0, 0.1636, 0.5], ["Zn", "2b", 0, 0.8292, 0.5], ["Mn", "2b", 0, 0.497, 0.5], ["O", "4c", 0.222, 0.6562, 0.735], ["O", "4c", 0.234, 0.4887, 0.2733], ["O", "4c", 0.2448, 0.3447, 0.729]], "relaxed_in": "r²SCAN+U (U = 1.7 eV on Mn)", "starting_structure": "a calculated one from the Open Quantum Materials Database"}, "values": {"electron_mass_mₑ": 3.8, "electron_masses_by_direction_mₑ": {"at 2° from a": 2.7, "along b": 2.8, "at 2° from the normal to the ab plane": 17}, "electron_density_of_states_mass_mₑ": 8.9, "effective_density_of_conduction_states_at_300_K_per_cm3": 6.7e+20, "distance_to_the_next_conduction_band_of_its_spin_eV": 0.01, "hole_mass_mₑ": 2.1, "hole_masses_by_direction_mₑ": {"along b": 1.4, "at 4° from a": 1.6, "at 4° from the normal to the ab plane": 15}, "hole_density_of_states_mass_mₑ": 4.7, "effective_density_of_valence_states_at_300_K_per_cm3": 2.5e+20, "distance_to_the_next_valence_band_of_its_spin_eV": 0.0}, "ground_state": {"method": "r²SCAN+U", "program": "dft", "energy_above_hull_meV_per_atom": 96, "magnetic_order": "antiferromagnetic"}, "notes_on_the_results": {"notes": ["The gap of these bands, 0.46 eV, is well under HSE06's, 1.09, but HSE06 can overstate the gaps of such compounds, so either may be the nearer.", "The real crystal may be a metal, without these band edges.", "The magnetic cell is twice as large as the crystal's primitive cell. That folds the bands, so the next band can be the same one, brought from another wavevector."], "on_the_method": {"known_error": "We have no test on magnets or on bands as narrow as its electrons', whose masses depend strongly on the functional and the U, and whose real carriers often hop as small polarons."}}, "run_times": {"this_property": ["r²SCAN+U single point with band energies, 6 runs (24 atoms, 500 k-points, spin-polarised): from 57 s (bands at 1 k-point) to 2.7 min (bands at 320 k-points) on 16 vCPUs (Intel Xeon), summing to 11 min.", "BoltzTraP2, band interpolation and Boltzmann transport (24 atoms, 18 bands, 596 irreducible k-points): 10 s on 4 vCPUs (AMD EPYC).", "Together these used 2.9 vCPU-hours."]}}